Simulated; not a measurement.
{"formula": "V3Mo2Al", "space_group": "P4/mmm", "property": "magnetic moments under pressure", "method": {"name": "r²SCAN, from cells of slightly less and more volume with the shape and atoms relaxed, at 0 K", "program": "dft", "known_error": "In our tests of r²SCAN on three strongly magnetic metals, the net moment's fall with pressure was within 12% of the measured one in two of them, but three times too small in YFe₂, and in 29 crystals whose d ln m/d ln V was 1 or more, another meta-GGA found no magnetic order in half, and typically differed by a factor of two in the rest."}, "notes": ["r²SCAN can give V, Cr or Mn moments that are too large, or that the real metal lacks, and may then make it far too soft. In one test, on ten metals in which a third or more of the atoms were of those elements and had at least 1 μB, three bulk moduli were 24 to 43% below the measured ones, and the rest within 18%.", "The remaining notes are on the crystal's structure and ground state.", "r²SCAN can give a metal moments that are too large, or that the real one lacks, and can choose the wrong order."], "values": {"log_moment_slope_with_log_volume": 4.86, "hydrostatic_bulk_modulus_GPa": 176}, "structure": {"cell": {"a": 3.114, "c": 8.956}, "sites": [["V", "1a", 0, 0, 0], ["V", "2g", 0, 0, 0.3263], ["Mo", "2h", 0.5, 0.5, 0.1716], ["Al", "1d", 0.5, 0.5, 0.5]], "relaxed_in": "r²SCAN", "starting_structure": "a calculated one from the Alexandria database"}, "ground_state": {"method": "r²SCAN", "program": "dft", "energy_above_hull_meV_per_atom": 43, "magnetic_order": "antiferromagnetic"}, "notes_on_the_results": {"notes": ["With 2% less and more volume (steps of 0.02 in ln V), and the shape and atoms relaxed, in the same magnetic order, the pressure changes by +3.67 and −3.39 GPa, which is a bulk modulus of 176 GPa. Each 1% of volume changes a by 0.28% and c by 0.44%.", "The integral of the spin density's size, which is 0.52 μB per atom, changes by −10.13% when squeezed and by +9.32% when stretched, so d ln m/d ln V is 4.86."]}, "run_times": {"this_property": ["r²SCAN relaxation in a fixed cell, 5 runs (6 atoms, 968 k-points, spin-polarised): from 15 s (1 step) to 26 s (4 steps) on 16 vCPUs (AMD EPYC), summing to 1.8 min."]}}